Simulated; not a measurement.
{"property": "how strain changes a hop's barrier", "host": "wurtzite GaN", "formula": "GaN", "defect": "an interstitial K", "symbol": "K_i", "method": "Plane-wave PAW DFT, in a supercell of 156 sites with one k-point away from Γ, Gaussian smearing of 0.01 eV and no symmetry, at 0 K and without vibrations, dispersion or spin–orbit coupling. The starts are the lowest form and the highest saddle of the lowest path for long-range travel that a search with elastic bands had found in r²SCAN, without strain and with an older build. r²SCAN relaxed the atoms to 0.005 eV/Å without strain, and to 0.01 at each strain of the series. The saddle, to twice those forces, came from a minimum-mode search that tested its curvature and order once but not its ends, and was mostly followed by relaxations across that mode and our own Newton steps along it. HSE06 and PBEsol each moved the atoms again, without strain. Each method has its own lattice and elastic constants, and its cutoff's middle is 570 eV in r²SCAN, 510 eV in HSE06 and 510 eV in PBEsol. Each relaxed cell was searched for lower electronic states. A strained one starts from the unstrained structure and magnetic order, so another form may come lower under strain. Dipoles come from the stress less the perfect supercell's, averaged over the defect's own symmetry. Charged formation energies have Kumagai and Oba's correction, with r²SCAN's static permittivity and its slope in the strain. Their dipoles take the band edge's own slope, in place of the program's estimated offset. A barrier is a plain difference of energies.", "known_error": "This kind missed its check against measurements. The main methods missed five measured migration volumes, all small, by 93% of their mean size on average. Only one was in a host with a gap, germanium, where r²SCAN has the right sign but over twice the size. No saddle's anisotropy was checked. A migration volume can depend on the supercell's size, mostly in oxides and Ge. In r²SCAN a larger supercell changed 13 of 77 migration volumes by over 10% and 0.5 Å³, with a median of 19% among those. Ten of them were among the 32 in oxides, and two among the five in Ge.", "definitions": "Strain and stress are positive in tension. The conventional cell's a lies along x and its b in the plane of x and y, and tensors are listed as xx, yy, zz, yz, xz and xy. The elastic dipole is minus the formation energy's slope in the strain, with the atoms' chemical potentials fixed. The relaxation volume is that energy's slope in the pressure, where 1 Å³ is 6.24 meV/GPa. It's the crystal's change of volume at a fixed number of sites. An atom's listed neighbours are only its nearest, and may leave out bonds that are over about a tenth longer. A charged defect's values depend on where its electrons go, and have the Fermi level tied to the valence band's top unless they name the conduction band. Where a strain splits either edge, dipoles and slopes take its mean. The barrier is the saddle's energy over the lowest form's, which needn't lie beside it, and leaves out the defect's formation. The migration dipole is the saddle's less the mean over the lowest form's orientations, and a positive migration volume means that pressure raises the barrier. Under biaxial strain the crystal is a film on the named plane with a free face, and under uniaxial stress a bar along the named direction with free sides, both by linear elasticity. Slopes are for the printed orientation under each equivalent plane or direction. The series takes at each sign the one that lowers the energy most, as if the defect could turn, and does so for the form and the saddle separately, so it gives the easiest copy of this hop, which needn't be enough for long-range travel. The barrier's slopes hold only while a strain splits the lowest form's orientations by less than kT.", "notes": ["This charge needn't be the stable one at a given Fermi level.", "The series changes the barrier by more than the margin at which the search met another saddle on this path. No such rival was strained, so at the larger strains this needn't be the barrier to travel.", "Without strain, one such path runs only within one plane, or any equivalent one, and the search found none as low that spreads further.", "At a biaxial strain of -2% in r²SCAN, the lowest form may have changed its form, as an atom moved 1.04 Å."], "host_crystal": {"space_group": "P6_3mc", "a_b_c_Å": {"r²SCAN": [3.184, 3.184, 5.184], "HSE06": [3.185, 3.185, 5.178], "PBEsol": [3.183, 3.183, 5.185]}, "volume_per_atom_Å3": {"r²SCAN": 11.38, "HSE06": 11.37, "PBEsol": 11.37}, "bulk_modulus_GPa": {"r²SCAN": 196, "HSE06": 199, "PBEsol": 189}, "elastic_constants_in_r²SCAN_GPa": {"C11": 362, "C12": 133, "C13": 94, "C33": 400, "C44": 98, "C66": 115}, "band_gap_eV": {"r²SCAN": 2.37, "HSE06": 3.22, "PBEsol": 1.89}, "gap_under_pressure_meV_per_GPa": {"r²SCAN": 35.7, "HSE06": 38.6, "PBEsol": 34.9}}, "lowest_form": {"charge": 1, "net_spin_μB": 0, "structure_in_r²SCAN": {"point_group_within_0.1_Å": "m", "in_words": "One K lies between the sites, with 1 N at 2.24 Å, 1 Ga at 2.39 Å, 4 N at 2.44 to 2.52 Å, 4 Ga at 2.59 to 2.64 Å and 1 Ga at 3.08 Å. One Ga lies between the sites, with 4 N at 1.88 to 2.01 Å, 1 K at 2.39 Å and 3 Ga at 2.54 to 2.62 Å. One N lies between the sites, with 3 Ga at 1.89 to 1.96 Å, 1 Ga at 2.12 Å and 1 K at 2.24 Å. A site of Ga, which in the perfect crystal has 4 neighbours at a mean 1.95 Å, is empty, with 3 N at 2.04 to 2.09 Å from its middle. A site of N, which in the perfect crystal has 4 neighbours at a mean 1.95 Å, is empty, with 3 Ga at 2.04 to 2.16 Å from its middle. The host's other largest moves are Ga by 0.32 Å and Ga by 0.32 Å.", "nearest_atoms_Å": ["Ga 0.23 -0.13 -2.09", "K -0.75 0.43 0.02", "N 0.18 -0.10 1.99", "N 1.82 -1.04 -1.68", "Ga 1.81 -1.04 1.81", "Ga 0.24 1.85 1.95", "Ga -1.49 -1.13 1.95", "N -1.48 -1.06 -1.78", "N 0.18 1.82 -1.76", "N 0.18 -0.10 -4.10", "Ga 0.20 -0.12 4.11", "N -2.99 -0.14 1.01", "N -1.37 2.65 1.02", "Ga 1.94 -1.12 -3.68", "Ga 0.18 1.92 -3.71", "Ga -1.58 -1.11 -3.72", "Ga -3.11 -0.14 -1.01", "Ga -1.42 2.76 -1.00", "Ga -2.99 1.73 1.67"]}, "Bader_charges_and_volumes_in_r²SCAN": "K +0.64 e and 12.6 Å³; Ga +1.62 e and 8.7 Å³; N -1.68 e and 12.9 Å³; the perfect host's Ga +1.67 e and 9.2 Å³; the perfect host's N -1.67 e and 13.6 Å³", "elastic_dipole_eV": {"r²SCAN": [23.9, 24.8, 34.9, -0.7, 1.2, 0.8], "HSE06": [23.6, 24.5, 34.4, -0.7, 1.1, 0.8], "PBEsol": [23.1, 23.9, 32.8, -0.6, 1.0, 0.7]}, "relaxation_volume_Å3": {"r²SCAN": 22.7, "HSE06": 22.2, "PBEsol": 22.5}, "relaxation_volume_with_the_Fermi_level_at_the_conduction_band_Å3": {"r²SCAN": 28.4, "HSE06": 28.3, "PBEsol": 28.1}}, "saddle": {"charge": 1, "net_spin_μB": 0, "structure_in_r²SCAN": {"point_group_within_0.1_Å": "m", "in_words": "One K lies between the sites, with 3 N at 2.21 to 2.28 Å, 3 Ga at 2.37 Å, 3 N at 2.44 to 2.55 Å and 3 Ga at 2.60 to 2.70 Å. One Ga has 3 N at 1.83 to 1.98 Å and 1 K at 2.37 Å, and lies 0.59 Å from a site of Ga, which in the perfect crystal has 4 neighbours at a mean 1.95 Å.", "nearest_atoms_Å": ["Ga 0.00 -0.93 -0.74", "K 0.00 0.93 0.74", "N 0.00 -2.75 -0.91", "N 1.64 0.17 -0.91", "N -1.64 0.17 -0.91", "N 0.00 -0.86 2.03", "N 1.68 2.04 1.81", "N -1.68 2.05 1.80", "Ga 1.77 2.14 -0.28", "Ga -1.77 2.14 -0.28", "N 0.00 2.94 -0.83", "Ga 1.66 0.09 2.55", "Ga -1.66 0.09 2.55", "Ga 0.00 2.99 2.48"]}, "Bader_charges_and_volumes_in_r²SCAN": "K +0.56 e and 10.6 Å³; Ga +1.58 e and 9.7 Å³", "elastic_dipole_eV": {"r²SCAN": [27.5, 28.8, 27.1, -0.8, 0.0, 0.0], "HSE06": [27.1, 28.3, 26.3, -0.8, 0.0, 0.0], "PBEsol": [26.2, 27.4, 25.8, -0.9, 0.0, 0.0]}, "relaxation_volume_Å3": {"r²SCAN": 22.7, "HSE06": 21.9, "PBEsol": 22.4}, "relaxation_volume_with_the_Fermi_level_at_the_conduction_band_Å3": {"r²SCAN": 28.4, "HSE06": 28.1, "PBEsol": 28.0}}, "hop": {"largest_moves_between_its_ends": "Ga by (0.0, 0.2, -1.0) Å and N by (0.0, 0.1, 0.9) Å", "barrier_eV": {"r²SCAN": 0.5, "HSE06": 0.51, "PBEsol": 0.42}, "migration_dipole_eV": {"r²SCAN": [3.2, 4.5, -7.9, -0.8, 0.0, 0.0], "HSE06": [3.0, 4.3, -8.1, -0.8, 0.0, 0.0], "PBEsol": [2.7, 3.9, -7.0, -0.9, 0.0, 0.0]}, "migration_volume_Å3": {"r²SCAN": 0.0, "HSE06": -0.2, "PBEsol": -0.1}, "slopes_of_the_barrier": {"meV_per_%_of_biaxial_strain": {"(0 0 1)": {"r²SCAN": -114, "HSE06": -112, "PBEsol": -100}}, "meV_per_%_of_strain_under_uniaxial_stress": {"[1 0 0]": {"r²SCAN": -30, "HSE06": -30, "PBEsol": -25}, "[1 1 0], [0 1 0]": {"r²SCAN": -43, "HSE06": -42, "PBEsol": -37}}}, "classical_rates_with_an_assumed_prefactor_of_1e13_per_s": {"at_400_°C": {"log10_of_hops_per_s": {"r²SCAN": 9.2, "HSE06": 9.2, "PBEsol": 9.8}, "factor_at_1_GPa_of_pressure": {"r²SCAN": 1.0, "HSE06": 1.0, "PBEsol": 1.0}, "range_of_the_methods_in_decades": 0.6}, "at_1000_°C": {"log10_of_hops_per_s": {"r²SCAN": 11.0, "HSE06": 11.0, "PBEsol": 11.3}, "factor_at_1_GPa_of_pressure": {"r²SCAN": 1.0, "HSE06": 1.0, "PBEsol": 1.0}, "range_of_the_methods_in_decades": 0.3}}}, "agreement_of_the_methods": "Each of the defect's volumes and slopes has 3 methods. Of the 7 that aren't close to zero, they agree on every sign, and their range is a median 3% of the largest size.", "series_in_r²SCAN": {"hydrostatic_pressure": {"volume_change_%": [-1.5, 0.0, 1.5], "pressure_GPa": [3.05, 0.0, -2.84], "lowest_form": {"mean_distance_from_K_to_its_3_nearest_N_Å": [2.363, 2.375, 2.386]}, "saddle": {"mean_distance_from_K_to_its_5_nearest_N_Å": [2.321, 2.332, 2.343]}, "barrier_eV": [0.504, 0.503, 0.505]}, "biaxial_strain_on_(0 0 1)": {"strain_%": [-2.0, -1.0, 0.0, 1.0, 2.0], "stress_GPa": [-9.67, -4.67, 0.0, 4.32, 8.31], "volume_change_per_unit_strain": 1.53, "lowest_form": {"mean_distance_from_K_to_its_3_nearest_N_Å": [2.443, 2.373, 2.375, 2.38, 2.388]}, "saddle": {"mean_distance_from_K_to_its_5_nearest_N_Å": [2.309, 2.32, 2.332, 2.344, 2.356]}, "barrier_eV": [0.844, 0.635, 0.503, 0.404, 0.331]}, "uniaxial_stress_along_[1 0 0]_unless_another_is_named": {"strain_%": [-1.0, 0.0, 1.0], "stress_GPa": [-3.1, 0.0, 2.98], "volume_change_per_unit_strain": 0.52, "lowest_form": {"direction": ["[1 0 0]", null, "[1 1 0]"], "mean_distance_from_K_to_its_3_nearest_N_Å": [2.375, 2.375, 2.379]}, "saddle": {"direction": ["[1 0 0]", null, "[1 1 0]"], "mean_distance_from_K_to_its_5_nearest_N_Å": [2.325, 2.332, 2.334]}, "barrier_eV": [0.542, 0.503, 0.477]}}, "run_times": ["r²SCAN relaxation and search for lower states of the perfect supercell, in the DFT code (156 atoms): 181 s on 8 vCPUs (AMD EPYC).", "r²SCAN relaxation and search for lower states, in the DFT code (157 atoms): 145 s on 8 vCPUs (AMD EPYC).", "r²SCAN relaxations and searches for lower states under strain of the perfect supercell, in the DFT code, 4 runs (156 atoms): 207 to 513 s each on 8 vCPUs (AMD EPYC).", "r²SCAN relaxations and searches for lower states under strain, in the DFT code (157 atoms): 1,441 s on 8 vCPUs (AMD EPYC).", "r²SCAN saddle search and search for lower states, in the DFT code (157 atoms): 620 s on 8 vCPUs (AMD EPYC).", "r²SCAN saddle searches and searches for lower states under strain, in the DFT code (157 atoms): 2,154 s on 8 vCPUs (Intel Xeon).", "HSE06 relaxation and search for lower states of the perfect supercell, in the DFT code (156 atoms): 30 s on one H200.", "HSE06 relaxation and search for lower states, in the DFT code (157 atoms): 29 s on one H200.", "HSE06 saddle search and search for lower states, in the DFT code (157 atoms): 31 s on one H200.", "PBEsol relaxation and search for lower states of the perfect supercell, in the DFT code (156 atoms): 77 s on 8 vCPUs (AMD EPYC).", "PBEsol relaxation and search for lower states, in the DFT code (157 atoms): 88 s on 8 vCPUs (AMD EPYC).", "PBEsol saddle search and search for lower states, in the DFT code (157 atoms): 208 s on 8 vCPUs (Intel Xeon)."]}